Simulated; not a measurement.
{"formula": "Li2Mg2PdCuSn2", "space_group": "P-4m2", "property": "plasma frequency and Fermi velocity", "method": {"name": "r²SCAN", "program": "The DFT code and BoltzTraP2 26.3.1", "known_error": "In our tests on 28 metals, its plasma frequencies missed the measured ones by 13% in the median and were mostly too high, most of all in the magnets Fe and FeSn, at 1.7 and 2.6 times the measured."}, "notes": ["BoltzTraP2 interpolated the bands from 356 irreducible k-points. The sums over the Fermi surface are at 300 K, without spin–orbit coupling. The plasma frequency is Drude's, unscreened. All electrons are taken to have one mean free path λ, which isn't calculated. Correlations that make electrons heavier are left out."], "values": {"plasma_frequency_eV": 4.93, "rms_fermi_velocity_1e5_m_per_s": 8.82, "resistivity_times_mean_free_path_1e-16_ohm_m2": 19.2, "lowest_plasma_frequency_eV": 4.48, "highest_plasma_frequency_eV": 5.14, "resistivity_times_mean_free_path_along_best_axis_1e-16_ohm_m2": 17.5, "resistivity_times_mean_free_path_along_worst_axis_1e-16_ohm_m2": 23.8}, "structure": {"cell": {"a": 4.549, "c": 6.417}, "sites": [["Li", "1a", 0, 0, 0], ["Li", "1c", 0.5, 0.5, 0.5], ["Mg", "2g", 0, 0.5, 0.2465], ["Pd", "1b", 0.5, 0.5, 0], ["Cu", "1d", 0, 0, 0.5], ["Sn", "2g", 0, 0.5, 0.7441]], "relaxed_in": "r²SCAN", "starting_structure": "a calculated one from the Open Quantum Materials Database"}, "ground_state": {"method": "r²SCAN", "program": "dft", "energy_above_hull_meV_per_atom": 6, "magnetic_order": "none"}, "notes_on_the_results": {"notes": ["The plasma frequency is 5.14 eV in the ab plane and 4.48 along c, with a root mean square of 4.93. On their own k-mesh, these sums have 0.20 states per eV and atom at the Fermi level.", "The resistivity times λ is 17.5 × 10⁻¹⁶ Ω m² in the ab plane and 23.8 along c, with a harmonic mean of 19.2."]}, "run_times": {"this_property": ["r²SCAN single point with band energies, 2 runs (8 atoms, 360 k-points): 12 s (bands at 60 k-points) and 14 s (bands at 160 k-points) on 4 vCPUs (Intel Xeon).", "r²SCAN single point with band energies, 3 runs (8 atoms, 360 k-points): from 13 s (bands at 356 k-points) to 28 s (bands at 320 k-points) on 16 vCPUs (Intel Xeon), summing to 55 s.", "BoltzTraP2, band interpolation and Boltzmann transport, 3 runs (8 atoms): from 7 s (3 bands, 60 irreducible k-points) to 9 s (6 bands, 160 irreducible k-points) on 4 vCPUs (AMD EPYC), summing to 24 s.", "Together these used 18 vCPU-minutes."]}}